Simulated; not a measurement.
{"formula": "RbOs2O6", "space_group": "Fd-3m", "property": "relaxed structure and ground state", "method": {"name": "AM05", "program": "VASP 6.6.1", "in_general": "The crystal is relaxed with density functional theory in VASP, a plane-wave PAW code, using AM05, a GGA functional, with spin. DFT starts from a learned potential's guess (PET-MAD or PET-OMat) where that lies near the starting structure, and from the starting structure too where the guess goes far. A few collinear magnetic orders are tried wherever a moment survives, and the relaxation keeps the starting symmetry unless such an order lowers it. All this is at 0 K, for perfectly ordered crystals, without zero-point energy, spin–orbit coupling, a Hubbard U or long-range dispersion forces. VASP gives the energies, forces and stresses, and our own optimiser moves the atoms and the cell, with the stress corrected for the finite cutoff."}, "structure": {"origin_choice": 2, "cell": {"a": 10.125}, "sites": [["Rb", "8a", 0.125, 0.125, 0.125], ["Os", "16d", 0.5, 0.5, 0.5], ["O", "48f", 0.4358, 0.125, 0.125]], "relaxed_in": "AM05", "starting_structure": "a measured one from the Crystallography Open Database", "before_relaxation": {"space_group": "Fd-3m", "origin_choice": 2, "cell": {"a": 10.114}, "sites": [["Rb", "8a", 0.125, 0.125, 0.125], ["Os", "16d", 0.5, 0.5, 0.5], ["O", "48f", 0.4332, 0.125, 0.125]]}}, "values": {"volume_Å3_per_atom": 14.42, "density_g_per_cm3": 7.19, "band_gap_eV": 0.0, "magnetic_order": "none"}, "measured": ["Measured at 300 K: a = 10.114 Å (Galati et al., Journal of Materials Chemistry, 2006; COD 7202515). The relaxed volume is 0.3% larger. In the measured cell, the relaxed fractional coordinates put every atom within 0.03 Å of its measured place."], "notes_on_the_results": {"notes": ["Relaxed RbOs₂O₆: space group Fd-3m, 18 atoms in the primitive cell, 14.42 Å³ per atom, 7.19 g/cm³", "Neighbours: Rb has 18 O (6 at 3.15 and 12 at 3.63 Å). Os has 6 O at 1.90 Å [OsO₆ octahedron]. O has 2 Os at 1.90 Å (140° apart) and 3 Rb (1 at 3.15 and 2 at 3.63 Å). The shortest Os–Os distance is 3.58 Å.", "Elemental O couldn't be calculated in AM05, so there is no formation energy.", "Magnetism: no moments. No lower state came from starting with parallel or opposed spins.", "Band gap (AM05): none, so it is a metal. The density of states at the Fermi level, averaged over about 0.1 eV, is 0.31 per eV per atom."]}, "run_times": {"this_calculation": ["VASP, AM05 single point, 7 runs: from 17 s (18 atoms, 4×4×4 k-mesh, light settings) to 9.6 min (36 atoms, 32 k-points, spin-polarised, light settings) on 32 vCPUs, summing to 23 min.", "The learned potential PET-OMat, finite-difference Hessian to precondition DFT's relaxation (18 atoms): 8 s on 4 vCPUs (AMD EPYC).", "VASP, AM05 relaxation (18 atoms, 5×5×5 k-mesh, 3 steps): 71 s on 32 vCPUs (AMD EPYC).", "VASP, AM05 single point with band energies (18 atoms, 6×6×6 k-mesh, bands at 32 k-points): 14 min on 32 vCPUs (AMD EPYC).", "Together these used 21 vCPU-hours."]}}